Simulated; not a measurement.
{"formula": "Ba3LaTi2O9", "space_group": "P-3m1", "property": "electric field gradients and quadrupole couplings", "method": {"name": "r²SCAN", "program": "dft", "known_error": "In our tests on 74 crystals, none a known magnet or with a U, 83 quadrupole couplings lay typically 10% from the measured ones, but small ones can be far off, and in four salts with nearly degenerate d orbitals Fe's Mössbauer splittings were mostly 1.6 to 3 times too large."}, "notes": ["The gradients are for atoms at rest. Vzz is the tensor's principal value of largest size. A coupling is the size of eQVzz/h, for the isotope's tabulated quadrupole moment Q (Stone, IAEA, INDC(NDS)-0833, 2021). A site's number counts its element's sites in the structure's order.", "The gradients are those of the magnetic state, whose order, uneven filling of the orbitals or slight distortion can give a site a gradient or an asymmetry that the structure's symmetry forbids. Where it makes a site's atoms differ, the largest is given. An NQR line leaves out the hyperfine field of that order, which would split it.", "The remaining notes are on the crystal's structure and ground state.", "r²SCAN can give a metal moments that are too large, or that the real one lacks, and can choose the wrong order."], "caution": "Some of these results are doubtful; see the notes after them.", "values": {"sites": {"Ba1": {"Vzz_1e21_V_per_m2": 1.12, "asymmetry": 0.0, "isotope": "137Ba", "quadrupole_coupling_size_MHz": 6.41, "highest_NQR_line_MHz": 3.2}, "Ba2": {"Vzz_1e21_V_per_m2": 4.0, "asymmetry": 0.0, "isotope": "137Ba", "quadrupole_coupling_size_MHz": 22.9, "highest_NQR_line_MHz": 11.4}, "La": {"Vzz_1e21_V_per_m2": -18.9, "asymmetry": 0.0, "Vzz_axis": "along c", "isotope": "139La", "quadrupole_coupling_size_MHz": 94.1, "highest_NQR_line_MHz": 20.2}, "Ti": {"Vzz_1e21_V_per_m2": 1.38, "asymmetry": 0.0, "isotope": "49Ti", "quadrupole_coupling_size_MHz": 8.22, "highest_NQR_line_MHz": 1.76}, "O1": {"Vzz_1e21_V_per_m2": -3.18, "asymmetry": 0.41, "isotope": "17O", "quadrupole_coupling_size_MHz": 1.97, "highest_NQR_line_MHz": 0.572}, "O2": {"Vzz_1e21_V_per_m2": -1.59, "asymmetry": 0.3, "isotope": "17O", "quadrupole_coupling_size_MHz": 0.982, "highest_NQR_line_MHz": 0.289}}}, "structure": {"cell": {"a": 5.895, "c": 7.529}, "sites": [["Ba", "1a", 0, 0, 0], ["Ba", "2d", "1/3", "2/3", 0.293], ["La", "1b", 0, 0, 0.5], ["Ti", "2d", "1/3", "2/3", 0.83], ["O", "3e", 0.5, 0, 0], ["O", "6i", 0.1777, 0.8223, 0.6993]], "relaxed_in": "r²SCAN", "starting_structure": "a calculated one from the Alexandria database"}, "ground_state": {"method": "r²SCAN", "program": "dft", "energy_above_hull_meV_per_atom": 94, "magnetic_order": "ferromagnetic", "kind_of_order_is_decided_in_this_method": false}, "notes_on_the_results": {"notes": ["At Ba1, Ba2, Ti, O1 and O2, a coarser mesh of k-points may change the gradient by up to a quarter, or by 0.04 × 10²¹ V/m² where it is small.", "The remaining notes are on the crystal's structure and ground state.", "The magnetic order is undecided, since the lowest states are too close to rank with confidence.", "The ground state's Fermi level lies about 0.2 eV below a gap of about 3.0 eV, with 1 hole between them for every 15 atoms. The crystal's carriers and moments are those of holes in its anions' p bands. A functional without exact exchange spreads such holes too far, and so can a hybrid on the same symmetric structure. A real crystal would probably trap them, on single anions or in bonds between two, and not be a magnetic metal."]}, "run_times": {"this_property": ["r²SCAN single point with electric field gradients, 2 runs (15 atoms, spin-polarised): 52 s (525 k-points) and 58 s (972 k-points) on 16 vCPUs (Intel Xeon)."]}}